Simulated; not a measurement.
{"formula": "Y6RhTe2", "space_group": "Pnma", "property": "electric field gradients and quadrupole couplings", "method": {"name": "r²SCAN+rVV10", "program": "dft", "known_error": "These runs use the DFT code's usual PAW data, as the ground state did."}, "notes": ["The gradients are for atoms at rest. Vzz is the tensor's principal value of largest size. A site's number counts its element's sites in the structure's order.", "Spin–orbit coupling is left out, which can move the gradients at and beside Te. In our tests it moved some heavy elements' by next to nothing, and Bi's in Bi₂Se₃ by over half.", "The gradients are those of the magnetic state, whose order, uneven filling of the orbitals or slight distortion can give a site a gradient or an asymmetry that the structure's symmetry forbids. Where it makes a site's atoms differ, the largest is given."], "caution": "Some of these results are doubtful; see the notes after them.", "values": {"sites": {"Y1": {"Vzz_1e21_V_per_m2": 1.49, "asymmetry": 0.16}, "Y2": {"Vzz_1e21_V_per_m2": 6.59, "asymmetry": 0.53}, "Y3": {"Vzz_1e21_V_per_m2": 1.72, "asymmetry": 0.65}, "Y4": {"Vzz_1e21_V_per_m2": 4.61, "asymmetry": 0.44}, "Y5": {"Vzz_1e21_V_per_m2": -3.54, "asymmetry": 0.15}, "Y6": {"Vzz_1e21_V_per_m2": -3.71, "asymmetry": 0.74}, "Rh": {"Vzz_1e21_V_per_m2": 10.4, "asymmetry": 0.45, "Vzz_axis": "along b"}, "Te1": {"Vzz_1e21_V_per_m2": -4.99, "asymmetry": 0.95}, "Te2": {"Vzz_1e21_V_per_m2": 8.47, "asymmetry": 0.32}}}, "structure": {"cell": {"a": 21.718, "b": 4.01, "c": 11.499}, "sites": [["Y", "4c", 0.0045, 0.25, 0.1161], ["Y", "4c", 0.1096, 0.25, 0.8023], ["Y", "4c", 0.1525, 0.25, 0.5266], ["Y", "4c", 0.2645, 0.25, 0.2379], ["Y", "4c", 0.3569, 0.25, 0.5602], ["Y", "4c", 0.4766, 0.25, 0.8814], ["Rh", "4c", 0.4271, 0.25, 0.1333], ["Te", "4c", 0.1247, 0.25, 0.2634], ["Te", "4c", 0.2383, 0.25, 0.9545]], "relaxed_in": "r²SCAN+rVV10", "starting_structure": "a calculated one from the Materials Project"}, "ground_state": {"method": "r²SCAN+rVV10", "program": "dft", "energy_above_hull_meV_per_atom": 4, "magnetic_order": "ferromagnetic", "kind_of_order_is_decided_in_this_method": false}, "notes_on_the_results": {"notes": ["At Y1, Y2, Y3, Y4, Y5, Y6, Te1 and Te2, a coarser mesh of k-points may change the gradient by up to a quarter, or by 0.04 × 10²¹ V/m² where it is small.", "Where the asymmetry is near 1, Vzz's sign and axis say little.", "The remaining notes are on the crystal's structure and ground state.", "Learned potentials relaxed some other structures of this formula and put them higher, and DFT didn't calculate them, so one may still be lower.", "The magnetic order is undecided, since a rougher run with opposed spins, which are slight within the atomic spheres, ended near or below parallel spins and wasn't followed up. DFT often gives a metal weak moments that the real one lacks, so this one's may not be real."]}, "run_times": {"this_property": ["r²SCAN+rVV10 single point with electric field gradients (36 atoms, 112 k-points, spin-polarised): 15 min on 16 vCPUs (Intel Xeon).", "r²SCAN+rVV10 single point with electric field gradients on a coarser k-mesh as a check (36 atoms, 54 k-points, spin-polarised): 5.3 min on 16 vCPUs (Intel Xeon).", "Together these used 5.4 vCPU-hours."]}}